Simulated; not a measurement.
{"formula": "ZrTi2Ni2Pd2As4", "space_group": "Pm", "property": "Bader charges", "method": {"name": "r²SCAN, with Bader's analysis of the density", "program": "our DFT code", "known_error": "In our tests on over 100 crystals, our DFT code's and VASP's mean charges of an element differed by 0.01 e in the median, and by about 0.3 e at most, in perchlorates, where our DFT code's match a calculation with all the electrons."}, "notes": ["Sites are numbered by element in the order of the structure's list, and are given only where an element's atoms differ by 0.05 e or more.", "A Bader charge is not an oxidation state: in a salt it's usually smaller, and in an alloy it also counts how the atoms share the space.", "Our own script averages the atoms' charges, and gives any maximum of the density on a bond between two like atoms of a non-metal or metalloid to those atoms.", "Electrons between the atoms, as in an electride, count as an atom's unless the density has a maximum there."], "caution": "The crystal's structure or ground state is in some doubt; see the notes after the results.", "values": {"mean_charges_e": {"Zr": 1.7, "Ti": 1.45, "Ni": -0.19, "Pd": -0.48, "As": -0.82}, "charges_of_unlike_sites_e": {"Pd1": -0.54, "Pd2": -0.42, "As1": -0.79, "As2": -1.04, "As3": -0.75, "As4": -0.69}, "mean_basin_volumes_Å3": {"Zr": 13.3, "Ti": 10.5, "Ni": 12.5, "Pd": 18.1, "As": 20.5}}, "structure": {"cell": {"a": 6.373, "b": 3.807, "c": 7.311, "beta": 90.73}, "sites": [["Zr", "1a", 0, 0, 0], ["Ti", "1b", 0.0741, 0.5, 0.6115], ["Ti", "1b", 0.5619, 0.5, 0.4904], ["Ni", "1a", 0.9181, 0, 0.3658], ["Ni", "1b", 0.1602, 0.5, 0.2568], ["Pd", "1a", 0.3809, 0, 0.7406], ["Pd", "1b", 0.6798, 0.5, 0.8756], ["As", "1a", 0.2942, 0, 0.4028], ["As", "1a", 0.792, 0, 0.6622], ["As", "1b", 0.2879, 0.5, 0.946], ["As", "1b", 0.7752, 0.5, 0.208]], "relaxed_in": "r²SCAN", "starting_structure": "a calculated one from the Open Quantum Materials Database"}, "ground_state": {"method": "r²SCAN", "program": "our DFT code", "energy_above_hull_meV_per_atom": 12, "magnetic_order": "none"}, "notes_on_the_results": {"notes": ["The remaining notes are on the crystal's structure and ground state.", "The ground state's bands, in r²SCAN, touch or overlap only slightly, and that functional can close a real gap."]}, "run_times": {"this_property": ["Our DFT code, r²SCAN single point with Bader charges (11 atoms, 480 k-points): 30 s on 16 vCPUs (AMD EPYC)."]}}